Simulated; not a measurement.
{"formula": "LaRh2SnP", "space_group": "P4/nmm", "property": "electric field gradients and quadrupole couplings", "method": {"name": "r²SCAN", "program": "dft", "known_error": "In our tests on 74 crystals, 83 quadrupole couplings of various elements lay typically 10% from the measured ones, and within 25% four times in five, though small ones can be far off."}, "notes": ["The gradients are for atoms at rest. Vzz is the tensor's principal value of largest size. A coupling is the size of eQVzz/h, for the isotope's tabulated quadrupole moment Q (Stone, IAEA, INDC(NDS)-0833, 2021). A site's number counts its element's sites in the structure's order.", "Spin–orbit coupling is left out, which can move the gradients at and beside Sn. In our tests it moved some heavy elements' by next to nothing, and Bi's in Bi₂Se₃ by over half."], "caution": "Some of these results are doubtful; see the notes after them.", "structure": {"origin_choice": 2, "cell": {"a": 4.182, "c": 10.822}, "sites": [["La", "2c", 0.25, 0.25, 0.2325], ["Rh", "2a", 0.75, 0.25, 0], ["Rh", "2c", 0.25, 0.25, 0.6661], ["Sn", "2b", 0.75, 0.25, 0.5], ["P", "2c", 0.25, 0.25, 0.8783]], "relaxed_in": "r²SCAN", "starting_structure": "a calculated one from the Open Quantum Materials Database"}, "values": {"sites": {"La": {"Vzz_1e21_V_per_m2": 6.63, "asymmetry": 0.0, "Vzz_axis": "along c", "isotope": "139La", "quadrupole_coupling_size_MHz": 33.0, "highest_NQR_line_MHz": 7.07}, "Rh1": {"Vzz_1e21_V_per_m2": -2.5, "asymmetry": 0.0}, "Rh2": {"Vzz_1e21_V_per_m2": -5.7, "asymmetry": 0.0}, "Sn": {"Vzz_1e21_V_per_m2": -12.4, "asymmetry": 0.0}, "P": {"Vzz_1e21_V_per_m2": -2.73, "asymmetry": 0.0}}}, "ground_state": {"method": "r²SCAN", "program": "dft", "energy_above_hull_meV_per_atom": 20, "magnetic_order": "none"}, "notes_on_the_results": {"notes": ["At Rh1, Rh2, Sn and P, a coarser mesh of k-points may change the gradient by up to a quarter, or by 0.04 × 10²¹ V/m² where it is small."]}, "run_times": {"this_property": ["r²SCAN single point with electric field gradients (10 atoms, 2,000 k-points): 21 s on 16 vCPUs (AMD EPYC).", "r²SCAN single point with electric field gradients (10 atoms, 968 k-points): 31 s on 4 vCPUs (AMD EPYC).", "Together these used 7.7 vCPU-minutes."]}}